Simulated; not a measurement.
{"formula": "Mo2RuPd", "space_group": "I4/mmm", "property": "plasma frequency and Fermi velocity", "method": {"name": "r²SCAN", "program": "The DFT code and BoltzTraP2 26.3.1", "known_error": "In our tests on 28 metals, its plasma frequencies missed the measured ones by 13% in the median and were mostly too high, most of all in the magnets Fe and FeSn, at 1.7 and 2.6 times the measured."}, "notes": ["BoltzTraP2 interpolated the bands from 301 irreducible k-points. The sums over the Fermi surface are at 300 K, without spin–orbit coupling. The plasma frequency is Drude's, unscreened. All electrons are taken to have one mean free path λ, which isn't calculated. Correlations that make electrons heavier are left out."], "values": {"plasma_frequency_eV": 6.95, "rms_fermi_velocity_1e5_m_per_s": 7.36, "resistivity_times_mean_free_path_1e-16_ohm_m2": 7.83, "lowest_plasma_frequency_eV": 6.08, "highest_plasma_frequency_eV": 7.35, "resistivity_times_mean_free_path_along_best_axis_1e-16_ohm_m2": 6.94, "resistivity_times_mean_free_path_along_worst_axis_1e-16_ohm_m2": 10.6}, "structure": {"cell": {"a": 3.888, "c": 7.782}, "sites": [["Mo", "4d", 0, 0.5, 0.25], ["Ru", "2a", 0, 0, 0], ["Pd", "2b", 0, 0, 0.5]], "relaxed_in": "r²SCAN", "starting_structure": "a calculated one from the Alexandria database"}, "ground_state": {"method": "r²SCAN", "program": "dft", "energy_above_hull_meV_per_atom": 71, "magnetic_order": "none"}, "notes_on_the_results": {"notes": ["The plasma frequency is 7.35 eV in the ab plane and 6.08 along c, with a root mean square of 6.95. On their own k-mesh, these sums have 0.50 states per eV and atom at the Fermi level.", "The resistivity times λ is 6.94 × 10⁻¹⁶ Ω m² in the ab plane and 10.6 along c, with a harmonic mean of 7.83."]}, "run_times": {"this_property": ["r²SCAN single point with band energies, 3 runs (4 atoms, 800 k-points): from 10 s (bands at 114 k-points) to 24 s (bands at 301 k-points) on 4 vCPUs (Intel Xeon), summing to 52 s.", "BoltzTraP2, band interpolation and Boltzmann transport, 2 runs (4 atoms, 5 bands): 9 s (301 irreducible k-points) and 10 s (114 irreducible k-points) on 4 vCPUs (AMD EPYC).", "Together these used 4.7 vCPU-minutes."]}}